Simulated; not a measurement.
{"formula": "Rb3ScO3", "space_group": "C2/m", "property": "effective masses", "method": {"name": "r²SCAN without spin–orbit coupling or phonons, as the bare bands' conductivity masses, averaged over each edge's carriers at 300 K", "program": "The DFT code and BoltzTraP2 26.3.1", "known_error": "We have no test on bands as narrow as its holes', whose masses depend strongly on the functional, and whose real carriers often hop as small polarons, while in our tests the electrons' masses of 12 semiconductors were 8% off HSE06's."}, "notes": ["A carrier's mass is the harmonic mean over directions.", "The distance to the next band is the least at one k-point, among the states within 0.1 eV of the edge.", "A density-of-states mass gives the effective density of states at 300 K, and can lie under the conductivity mass where a band isn't parabolic.", "The remaining notes are on the crystal's structure and ground state.", "The gap in r²SCAN is typically 20 to 30% too narrow, by our tests."], "caution": "The crystal's structure or ground state is in some doubt; see the notes after the results.", "values": {"electron_mass_mₑ": 0.51, "electron_masses_by_direction_mₑ": {"at 12° from [101]": 0.48, "at 16° from [10−1]": 0.51, "along b": 0.57}, "electron_density_of_states_mass_mₑ": 0.51, "effective_density_of_conduction_states_at_300_K_per_cm3": 9e+18, "conduction_bottom_at": "Γ", "distance_to_the_next_conduction_band_eV": 1.66, "hole_mass_mₑ": 9.8, "hole_masses_by_direction_mₑ": {"along [101]": 7.9, "along b": 8.4, "at 3° from [10−1]": 16}, "hole_density_of_states_mass_mₑ": 6.9, "effective_density_of_valence_states_at_300_K_per_cm3": 4.5e+20, "valence_top_at": "Γ", "distance_to_the_next_valence_band_eV": 0.01}, "structure": {"cell": {"a": 7.516, "b": 11.826, "c": 6.997, "beta": 101.23}, "sites": [["Rb", "4g", 0, 0.1988, 0], ["Rb", "4h", 0, 0.262, 0.5], ["Rb", "4i", 0.3649, 0, 0.1449], ["Sc", "4i", 0.1703, 0, 0.6474], ["O", "4i", 0.0989, 0, 0.3497], ["O", "8j", 0.2054, 0.3651, 0.2336]], "relaxed_in": "r²SCAN", "starting_structure": "a calculated one from the Open Quantum Materials Database"}, "ground_state": {"method": "r²SCAN", "program": "dft", "energy_above_hull_meV_per_atom": 5, "magnetic_order": "none"}, "notes_on_the_results": {"notes": ["The remaining notes are on the crystal's structure and ground state.", "The crystal lies 5 meV per atom above another structure of this formula, one built by analogy in space group P2_1/c."]}, "run_times": {"this_property": ["r²SCAN single point with band energies, 5 runs (14 atoms, 30 k-points): from 6 s (bands at 63 k-points) to 24 s (bands at 320 k-points) on 16 vCPUs, summing to 70 s.", "BoltzTraP2, band interpolation and Boltzmann transport (14 atoms, 8 bands, 296 irreducible k-points): 5 s on 4 vCPUs (AMD EPYC).", "Together these used 19 vCPU-minutes."]}}